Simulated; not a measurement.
{"formula": "LuVF6", "space_group": "C2/m", "property": "Bader charges", "method": {"name": "r²SCAN+U (U = 1 eV on V), with Bader's analysis of the density", "program": "our DFT code", "known_error": "In our tests on over 100 crystals, our DFT code's and VASP's mean charges of an element differed by 0.01 e in the median, and by about 0.3 e at most, in perchlorates, where our DFT code's match a calculation with all the electrons."}, "notes": ["A Bader charge is not an oxidation state: in a salt it's usually smaller, and in an alloy it also counts how the atoms share the space.", "Our own script averages the atoms' charges, and gives any maximum of the density on a bond between two like atoms of a non-metal or metalloid to those atoms.", "The remaining notes are on the crystal's structure and ground state.", "In our tests on five chlorides and bromides, the gap in r²SCAN with a U was up to 1.5 eV too narrow. We have tested no fluoride, whose gap may be several eV too narrow.", "r²SCAN+U can choose the wrong magnetic order, or give one to a crystal that really has none."], "caution": "The crystal's structure or ground state is in some doubt; see the notes after the results.", "values": {"mean_charges_e": {"Lu": 2.4, "V": 2.17, "F": -0.76}, "mean_basin_volumes_Å3": {"Lu": 11.9, "V": 7.8, "F": 16.5}}, "structure": {"cell": {"a": 9.748, "b": 5.762, "c": 5.627, "beta": 125.08}, "sites": [["Lu", "2a", 0, 0, 0], ["V", "2d", 0, 0.5, 0.5], ["F", "4i", 0.262, 0, 0.3347], ["F", "8j", 0.0365, 0.2617, 0.7743]], "relaxed_in": "r²SCAN+U (U = 1 eV on V)", "starting_structure": "a calculated one from the Alexandria database"}, "ground_state": {"method": "r²SCAN+U", "program": "our DFT code", "energy_above_hull_meV_per_atom": 39, "magnetic_order": "ferromagnetic", "kind_of_order_is_decided_in_this_method": false}, "notes_on_the_results": {"notes": ["The basins leave out 8% of the cell, where the density is under 0.001 electrons per bohr³.", "The remaining notes are on the crystal's structure and ground state.", "The magnetic order is undecided, since the lowest states are too close to rank with confidence.", "The gap depends on the order: in r²SCAN+U and on the same k-points, another state, with opposed spins and no net moment, has a gap that is 0.09 eV wider."]}, "run_times": {"this_property": ["Our DFT code, r²SCAN+U single point with Bader charges (8 atoms, 300 k-points, spin-polarised): 16 s on 16 vCPUs (Intel Xeon)."]}}